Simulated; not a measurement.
{"formula": "K2NaCdBr5", "space_group": "Cmc2_1", "property": "refractive index and optical absorption", "method": {"name": "r²SCAN+rVV10 by independent particles, moved to HSE06's gap, without excitons, local fields, phonons or spin–orbit coupling", "program": "dft", "known_error": "In our tests on 54 crystals with direct gaps over 1.2 eV, it missed the refractive index measured below the gap by 3% on average, while Abbe numbers were about a quarter too high, and absorption near the edge was often only half the measured."}, "notes": ["The onsets share the error of HSE06's gap. In our tests on 31 oxides and halides of Zn, Cd, Ga, In, Ge, Sn or Sb, HSE06's gap was nearly always narrower than the measured one, by 0.55 eV on average.", "The remaining notes are on the crystal's structure and ground state.", "The gap of a halide in r²SCAN+rVV10 is typically 25 to 35% too narrow, by our tests."], "caution": "Some of these results are doubtful; see the notes after them.", "structure": {"cell": {"a": 4.333, "b": 18.285, "c": 13.771}, "sites": [["K", "4a", 0, 0.1129, 0], ["K", "4a", 0, 0.1502, 0.3797], ["Na", "4a", 0, 0.2133, 0.6694], ["Cd", "4a", 0, 0.4724, 0.2442], ["Br", "4a", 0, 0.0498, 0.6367], ["Br", "4a", 0, 0.2839, 0.0304], ["Br", "4a", 0, 0.3268, 0.3128], ["Br", "4a", 0, 0.3759, 0.6905], ["Br", "4a", 0, 0.4859, 0.9244]], "relaxed_in": "r²SCAN+rVV10", "starting_structure": "a calculated one from the Alexandria database"}, "values": {"refractive_index_at_long_wavelengths": 1.77, "electronic_permittivity": 3.12, "refractive_index_at_589_nm": 1.8, "refractive_index_at_589_nm_by_polarisation": {"along a": 1.79, "along b": 1.81, "along c": 1.82}, "birefringence_at_long_wavelengths": 0.026, "birefringence_at_589_nm": 0.03, "abbe_number": 28, "onset_of_direct_absorption_at_1_per_μm_eV": 4.06, "onset_above_band_gap_eV": 0.13, "onset_of_direct_absorption_at_10_per_μm_eV": 4.85, "direct_absorption_at_589_nm_per_μm": 0, "efficiency_of_an_ideal_solar_cell_0.5_μm_thick_by_direct_absorption_percent": 0.0}, "ground_state": {"method": "r²SCAN+rVV10", "program": "dft", "energy_above_hull_meV_per_atom": 26, "magnetic_order": "none"}, "notes_on_the_results": {"notes": ["Every transition is moved up by 0.70 eV, which makes the least direct gap 3.94 eV, as in HSE06. That is also its band gap, to within 0.02 eV.", "The transition across r²SCAN+rVV10's least direct gap, at Γ, is weak: its Kane energy 2|p|²/m is 0.35 eV, as a mean over polarisations (0.00 along a, 0.00 along b and 1.1 along c). The first transition at that point whose mean Kane energy is 1 eV or more lies 0.11 eV higher.", "The polarisations' onsets lie close together: their spread, from where one reaches 1 per μm to where all do, is 0.05 eV.", "Up to 11 eV, the mean ε₂, smoothed by 0.1 eV, has peaks of 4.3 at 9.5 eV and 4.0 at 10.7 eV.", "Spin–orbit coupling, which is left out, narrows the least direct gap by 0.10 eV, and may move the onsets by as much."]}, "run_times": {"this_property": ["HSE06 single point with band energies (18 atoms, 10 k-points, bands at 5 k-points): 66 s on 16 vCPUs (Intel Xeon).", "r²SCAN+rVV10 single point with independent-particle optics (18 atoms, 40 k-points, 20-point k-mesh for the optics, 178 bands, k·p interpolation between the k-points): 3.4 min on 4 vCPUs (Intel Xeon).", "r²SCAN+rVV10 single point with independent-particle optics (18 atoms, 40 k-points, 1 k-point for the optics, 40 empty bands): 1.7 min on 4 vCPUs (Intel Xeon).", "Together these used 38 vCPU-minutes."]}}